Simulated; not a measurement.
{"formula": "SnGe3O8", "space_group": "Immm", "property": "pair of antisites", "of": {"defect": "Ge and Sn on each other's sites", "charge": 0}, "method": {"name": "r²SCAN supercell, relaxed in a fixed cell", "program": "dft", "known_error": "It wasn't checked against measurement; in seven tests a larger cell changed it by up to 0.34 eV, and may change it by more where the two atoms aren't neighbours or leave their sites."}, "notes": ["Two nearby atoms of unlike elements, from among Ge and Sn, were exchanged in a supercell of 96 atoms that repeats every 10.8 Å, and all atoms were relaxed in the fixed cell.", "Only the neutral defect was calculated, though in a crystal with a gap a charged one may cost less.", "An element's sites are numbered in the order in which the structure lists them.", "The values leave out spin–orbit coupling.", "The remaining notes are on the crystal's structure and ground state.", "The gap of an oxide of Zn, Cd, In or tetravalent Sn in r²SCAN is often half the real one."], "values": {"energy_to_exchange_two_nearby_atoms_eV": -0.26}, "structure": {"cell": {"a": 5.914, "b": 6.322, "c": 6.424}, "sites": [["Sn", "2a", 0, 0, 0], ["Ge", "2b", 0, 0.5, 0.5], ["Ge", "4f", 0.2527, 0.5, 0], ["O", "4i", 0, 0, 0.3144], ["O", "4j", 0.5, 0, 0.3107], ["O", "8n", 0.2667, 0.1998, 0]], "relaxed_in": "r²SCAN", "starting_structure": "an ordered model of a disordered alloy, made by putting other elements into a structure from the Materials Project or the Crystallography Open Database and relaxing it with the learned potential PET-OMat"}, "ground_state": {"method": "r²SCAN", "program": "dft", "energy_above_hull_meV_per_atom": 42, "magnetic_order": "none"}, "notes_on_the_results": {"notes": ["The cheapest pair is Ge1–Sn (2.96 Å), whose exchange takes −0.26 eV. Since that is below zero, the crystal is lower with some atoms exchanged than in this order.", "The mean distance to the atoms that were nearest to each site goes from 1.91 to 2.04 Å with Sn on Ge1's site (6 O) and from 2.02 to 1.90 Å with Ge on Sn's site (6 O).", "The crystal's gap in r²SCAN is 2.10 eV, and the swap leaves no level deep in it, and no free electrons or holes.", "A learned potential (PET-OMat) gave DFT its first guesses, and found no other low minimum by pushing the atoms around this pair, leaving aside any in which it goes back. Also relaxed: Ge2–Sn (3.53 Å), 0.09 eV higher; Ge2–Sn (3.50 Å), 0.09 eV higher."]}, "run_times": {"this_property": ["The learned potential PET-OMat, relaxations of a supercell with an antisite pair (96 atoms, 3 defect positions): 61 s on 16 vCPUs (AMD EPYC).", "r²SCAN relaxation in a fixed cell, 4 runs (96 atoms, 8 k-points): from 27 s (4 steps) to 30 s (5 steps) on 16 vCPUs (AMD EPYC), summing to 1.9 min.", "r²SCAN single point, 9 runs (96 atoms): from 36 s (8 k-points, spin-polarised) to 94 s (3×3×3 k-mesh) on 16 vCPUs (AMD EPYC), summing to 7.5 min.", "r²SCAN single point, 2 runs (12 atoms): 7 s (64 k-points) and 10 s (6×6×6 k-mesh) on 4 vCPUs (AMD EPYC).", "Together these used 2.8 vCPU-hours.", "Its runs, timed or not, include those on the perfect crystal."]}}